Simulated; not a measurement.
{"formula": "Ca2Pt4AlGe3", "space_group": "P-4m2", "property": "electric field gradients and quadrupole couplings", "method": {"name": "r²SCAN", "program": "dft", "known_error": "These runs use's own PAW data, which differ from the ground state's."}, "notes": ["The gradients are for atoms at rest. Vzz is the tensor's principal value of largest size. A coupling is the size of eQVzz/h, for the isotope's tabulated quadrupole moment Q (Stone, IAEA, INDC(NDS)-0833, 2021). A site's number counts its element's sites in the structure's order.", "Spin–orbit coupling is left out, which can move the gradients at and beside Pt. In our tests it moved some heavy elements' by next to nothing, and Bi's in Bi₂Se₃ by over half."], "caution": "Some of these results are doubtful; see the notes after them.", "structure": {"cell": {"a": 4.192, "c": 10.55}, "sites": [["Ca", "2g", 0, 0.5, 0.2493], ["Pt", "1a", 0, 0, 0], ["Pt", "1b", 0.5, 0.5, 0], ["Pt", "2g", 0, 0.5, 0.6335], ["Al", "1c", 0.5, 0.5, 0.5], ["Ge", "1d", 0, 0, 0.5], ["Ge", "2g", 0, 0.5, 0.8657]], "relaxed_in": "r²SCAN", "starting_structure": "a calculated one from the Alexandria database"}, "values": {"sites": {"Ca": {"Vzz_1e21_V_per_m2": 1.16, "asymmetry": 0.56, "isotope": "43Ca", "quadrupole_coupling_size_MHz": 1.14, "highest_NQR_line_MHz": 0.237}, "Pt1": {"Vzz_1e21_V_per_m2": 3.54, "asymmetry": 0.0, "Vzz_axis": "along c"}, "Pt2": {"Vzz_1e21_V_per_m2": 3.29, "asymmetry": 0.0, "Vzz_axis": "along c"}, "Pt3": {"Vzz_1e21_V_per_m2": 11.0, "asymmetry": 0.09, "Vzz_axis": "at right angles to c"}, "Al": {"Vzz_1e21_V_per_m2": -1.46, "asymmetry": 0.0, "isotope": "27Al", "quadrupole_coupling_size_MHz": 5.19, "highest_NQR_line_MHz": 1.56}, "Ge1": {"Vzz_1e21_V_per_m2": -2.88, "asymmetry": 0.0, "isotope": "73Ge", "quadrupole_coupling_size_MHz": 13.6, "highest_NQR_line_MHz": 2.27}, "Ge2": {"Vzz_1e21_V_per_m2": -3.91, "asymmetry": 0.21, "isotope": "73Ge", "quadrupole_coupling_size_MHz": 18.5, "highest_NQR_line_MHz": 3.07}}}, "ground_state": {"method": "r²SCAN", "program": "dft", "energy_above_hull_meV_per_atom": 21, "magnetic_order": "none"}, "notes_on_the_results": {"notes": ["At Pt2, a coarser mesh of k-points changes the gradient by 5%.", "By Löwdin's projections in the DFT code, Pt1's d orbitals hold 9.00 electrons, and dxy + dx²−y² − (dxz + dyz)/2 − dz² is −0.05, with z along the axis of Vzz; Pt2's d orbitals hold 9.00 electrons, and dxy + dx²−y² − (dxz + dyz)/2 − dz² is −0.05, with z along the axis of Vzz; Pt3's d orbitals hold 9.04 electrons, and dxy + dx²−y² − (dxz + dyz)/2 − dz² is −0.02, with z along the axis of Vzz. These counts move charge from anions to cations, so they compare only between sites with like neighbours, and to about 0.03 electron. A positive imbalance makes Vzz more positive, but uneven p orbitals, which aren't counted, often outweigh it.", "The gradient at Pt1, Pt2 and Pt3 is what is left of large parts that cancel.", "At Ca, Al, Ge1 and Ge2, a coarser mesh of k-points may change the gradient by up to a quarter, or by 0.04 × 10²¹ V/m² where it is small.", "We haven't compared a gradient at Pt1, Pt2 and Pt3 with measurement, so the known error doesn't cover it."]}, "run_times": {"this_property": ["r²SCAN single point with electric field gradients (10 atoms, 2,250 k-points): 6.2 min on 4 vCPUs (Intel Xeon).", "r²SCAN single point with electric field gradients on a coarser k-mesh as a check (10 atoms, 968 k-points): 1.8 min on 4 vCPUs (Intel Xeon).", "r²SCAN single point (10 atoms, 486 k-points): 37 s on 4 vCPUs (AMD EPYC).", "Together these used 34 vCPU-minutes."]}}